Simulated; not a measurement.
{"formula": "Sr2Cu3ZnAl4", "space_group": "P-4m2", "property": "Bader charges", "method": {"name": "r²SCAN, with Bader's analysis of the density", "program": "our DFT code", "known_error": "In our tests on over 100 crystals, our DFT code's and VASP's mean charges of an element differed by 0.01 e in the median, and by about 0.3 e at most, in perchlorates, where our DFT code's match a calculation with all the electrons."}, "notes": ["Sites are numbered by element in the order of the structure's list, and are given only where an element's atoms differ by 0.05 e or more.", "A Bader charge is not an oxidation state: in a salt it's usually smaller, and in an alloy it also counts how the atoms share the space.", "Our own script averages the atoms' charges, and gives any maximum of the density on a bond between two like atoms of a non-metal or metalloid to those atoms.", "Electrons between the atoms, as in an electride, count as an atom's unless the density has a maximum there."], "values": {"mean_charges_e": {"Sr": 1.34, "Cu": -1.6, "Zn": -1.01, "Al": 0.78}, "charges_of_unlike_sites_e": {"Cu1": -1.14, "Cu2": -1.83, "Al1": 0.91, "Al2": 0.91, "Al3": 0.66}, "mean_basin_volumes_Å3": {"Sr": 18.6, "Cu": 25.0, "Zn": 22.7, "Al": 15.0}}, "structure": {"cell": {"a": 4.31, "c": 10.488}, "sites": [["Sr", "2g", 0, 0.5, 0.2487], ["Cu", "1a", 0, 0, 0], ["Cu", "2g", 0, 0.5, 0.6263], ["Zn", "1b", 0.5, 0.5, 0], ["Al", "1c", 0.5, 0.5, 0.5], ["Al", "1d", 0, 0, 0.5], ["Al", "2g", 0, 0.5, 0.8716]], "relaxed_in": "r²SCAN", "starting_structure": "a calculated one from the Alexandria database"}, "ground_state": {"method": "r²SCAN", "program": "our DFT code", "energy_above_hull_meV_per_atom": 83, "magnetic_order": "none"}, "run_times": {"this_property": ["Our DFT code, r²SCAN single point with Bader charges (10 atoms, 432 k-points): 37 s on 4 vCPUs (AMD EPYC)."]}}